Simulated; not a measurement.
{"formula": "Ba3Fe3O8", "space_group": "Amm2", "property": "Bader charges", "method": {"name": "r²SCAN+U (U = 2.5 eV on Fe), with Bader's analysis of the density", "program": "our DFT code", "known_error": "In our tests on over 100 crystals, our DFT code's and VASP's mean charges of an element differed by 0.01 e in the median, and by about 0.3 e at most, in perchlorates, where our DFT code's match a calculation with all the electrons."}, "notes": ["Sites are numbered by element in the order of the structure's list, and are given only where an element's atoms differ by 0.05 e or more.", "A range is over the atoms of one site, which the magnetic order or its distortion makes unlike.", "A Bader charge is not an oxidation state: in a salt it's usually smaller, and in an alloy it also counts how the atoms share the space.", "Our own script averages the atoms' charges, and gives any maximum of the density on a bond between two like atoms of a non-metal or metalloid to those atoms.", "Electrons between the atoms, as in an electride, count as an atom's unless the density has a maximum there.", "The remaining notes are on the crystal's structure and ground state.", "r²SCAN+U can choose the wrong magnetic order, or give one to a crystal that really has none."], "caution": "The crystal's structure or ground state is in some doubt; see the notes after the results.", "structure": {"cell": {"a": 13.991, "b": 5.706, "c": 10.031}, "sites": [["Ba", "2a", 0, 0, 0], ["Ba", "2b", 0.5, 0, 0.0032], ["Ba", "4c", 0.1472, 0, 0.6677], ["Ba", "4c", 0.3368, 0, 0.3268], ["Fe", "4c", 0.0943, 0, 0.3372], ["Fe", "4c", 0.2384, 0, 0.0166], ["Fe", "4c", 0.4105, 0, 0.6374], ["O", "2a", 0, 0, 0.4897], ["O", "2b", 0.5, 0, 0.4897], ["O", "4c", 0.1652, 0, 0.1695], ["O", "4d", 0, 0.231, 0.265], ["O", "4e", 0.5, 0.2137, 0.7336], ["O", "8f", 0.1801, 0.2422, 0.9105], ["O", "8f", 0.3344, 0.248, 0.0835]], "relaxed_in": "r²SCAN+U (U = 2.5 eV on Fe)", "starting_structure": "a calculated one from the Materials Project"}, "values": {"mean_charges_e": {"Ba": 1.58, "Fe": 1.8, "O": -1.27}, "charges_of_unlike_sites_e": {"Fe1": 1.88, "Fe2": 1.79, "Fe3": {"from": 1.71, "to": 1.77}, "O1": -1.28, "O2": -1.24, "O3": -1.27, "O4": -1.26, "O5": -1.22, "O6": -1.29, "O7": {"from": -1.31, "to": -1.25}}, "mean_basin_volumes_Å3": {"Ba": 22.6, "Fe": 8.7, "O": 13.3}}, "ground_state": {"method": "r²SCAN+U", "program": "our DFT code", "energy_above_hull_meV_per_atom": 62, "magnetic_order": "ferrimagnetic"}, "notes_on_the_results": {"notes": ["The remaining notes are on the crystal's structure and ground state.", "Another structure of this formula, one from the Materials Project in space group Pmma, lies 27 meV per atom below the crystal.", "In its magnetic order, a distortion strains the crystal by up to 0.2% and shifts atoms by up to 0.09 Å, which is averaged out in the structure that is given.", "The crystal comes out as a metal with its U, which suits insulators: a U favours moments, and an order of charges or orbitals that would open a gap can be missed."]}, "run_times": {"this_property": ["Our DFT code, r²SCAN+U single point with Bader charges (28 atoms, 243 k-points, spin-polarised): 3.3 min on 16 vCPUs (AMD EPYC)."]}}